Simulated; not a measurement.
{"step": "CH2CHCH* + O* → CHCHCH* + OH*", "face": "Ir(100)", "about": "Part of a network of reactions for the thermal atomic layer deposition of Ir on itself. The slab was cut from the crystal at rev-vdW-DF2's lattice (a = 3.859 Å), and is 7.7 Å thick, with its lowest 60% of atoms held. In rev-vdW-DF2 its surface energy is 22% above that of the lowest face that was tried, (111). In rev-vdW-DF2's tests of this slab with Cl, CO and an adatom, a finer k-mesh than the energies' moved an energy of adsorption by up to 0.009 eV (0.5%), a wider cell (where the site was the same) by 0.02 eV (0.9%), and more held layers by 0.06 eV (3.3%), where the percentages are of those energies' mean size. This face is as it was cut. A real clean Ir(100) takes on a denser, nearly hexagonal top layer, which many adsorbates undo, and which wasn't calculated.", "method": "Plane-wave PAW DFT in our DFT code. rev-vdW-DF2 made the structures and vibrations, from starts that learned potentials proposed, and r²SCAN+rVV10, optB88-vdW and RPBE are single points on those structures. optB88-vdW is close kin to rev-vdW-DF2, so their agreement shows little, and RPBE has no dispersion, so it binds large fragments too weakly. A star marks what is adsorbed. Each fragment is alone in its cell on a clean face, where a film that grows is crowded and rough. Energies are electronic, with no zero-point energy unless they say so. The slab is Ir80, with its lowest 48 atoms held, in a cell of 1.19 nm² by 25 Å, with a dipole correction. Its k-mesh is 2×2 shifted for structures and 3×3 shifted for energies, which are extrapolated from a Gaussian smearing of 0.2 eV. Each energy had a search for lower electronic states. rev-vdW-DF2's also tested for a magnet, and the other methods have spin only where it found one. Wavenumbers are with the slab held still, so by the reduced mass the stretch of a bond to one of its atoms is too low, by up to about half where that atom is much the lighter. Reactants and products are each at their lowest found, and apart, from runs that aren't among those timed here. Atoms count as bonded within 1.22 times the sum of their covalent radii plus 0.1 Å, and hollows of different stacking aren't told apart.", "search": "The learned potential PET-MAD began 18 scans and 40 guesses with the bonds half made, and refined the lowest, which it also tried at 24 other places. Another learned potential climbed from 32 copies of the lowest tops. DFT tried 3 of the lowest paths, and a lower one may exist. Moves between sites and conformers are taken to be faster than the step. One calculator jumped between all these structures, which is the likely cause of any warning on its trajectory's energy.", "known_errors": ["Against 15 barriers of small molecules on Ru, Rh, Ir and NiAl, derived from measurements (three are those of functionals that match molecular beams, one of them RPBE), the mean absolute error was 0.41 eV (46% of the mean size) in rev-vdW-DF2, 0.50 (55%) in r²SCAN+rVV10, 0.35 (39%) in optB88-vdW and 0.16 (18%) in RPBE. On average rev-vdW-DF2 put the 7 from the gas 0.56 eV (77%) too low, the 5 splittings on the surface 0.29 eV (31%) too low and the 3 recombinations 0.28 eV (22%) too high. In rev-vdW-DF2, 29 differences between them of over 0.2 eV (0.87 on average) were 58% off, and 86% had the right sign. So rev-vdW-DF2 missed our pass mark (0.2 eV and 25%, with differences under 50% off and 85% right in sign). RPBE met it. Trends between faces are barely tested. No measured case had a halogen, a precursor or a large ligand, or was on Mo or a silicide.", "A random 162 steps were searched again on PET-MAD alone, about three times as hard and from another seed. In rev-vdW-DF2 its top was over 0.1 eV lower (about 14% of a typical barrier) in 24, and that much higher in 11. Only 10 of the lower ones were converged saddles that lead to the products, and those were at most 0.5 eV lower.", "As a test of the program alone, VASP made r²SCAN+rVV10 single points on the same structures for 1099 steps of smaller fragments without spin. Its barriers differed from our DFT code's by a mean 0.004 eV (0.6% of their mean size), and by at most 0.03."], "outcome": "The top is a saddle that was converged on DFT's forces, with a negative curvature along its mode. DFT relaxations from its two sides gave the structures before and after it. Those could stop at 0.05 eV/Å, so either may be a shelf and no true minimum.", "top_above_the_reactants_eV": {"rev-vdW-DF2": 1.09, "r²SCAN+rVV10": 1.25, "optB88-vdW": 1.04, "RPBE": 1.05, "range": "0.21 eV, 19% of their mean size (0.21 eV without RPBE)"}, "reaction_energy_eV": {"rev-vdW-DF2": -0.59, "r²SCAN+rVV10": -0.64, "optB88-vdW": -0.6, "RPBE": -0.61, "range": "0.05 eV, 8% of their mean size (0.05 eV without RPBE)", "signs": "agree"}, "rates": {"about": "By transition-state theory, at kT/h over the highest in free energy of the top and the two sides, with no tunnelling, diffusion or count of equivalent paths. Where two fragments meet, a constant is per site, and is to be multiplied by both coverages. The adsorbate's atoms vibrate harmonically on a rigid slab, with imaginary modes and those under 50 cm⁻¹ raised to that, which understates the entropy of what is loosely bound.", "°C": [200, 300, 400], "forward": {"rev-vdW-DF2_zero_point_change_to_the_top_eV": -0.11, "rev-vdW-DF2_prefactor_over_the_top_at_300_°C_per_s": "8.0e+12", "log10_rate_constant_per_s": {"rev-vdW-DF2": [2.5, 4.3, 5.7], "r²SCAN+rVV10": [0.7, 2.9, 4.5], "optB88-vdW": [2.9, 4.7, 6.0], "RPBE": [2.8, 4.6, 5.9], "range": [2.2, 1.8, 1.5], "range_without_RPBE": [2.2, 1.8, 1.5]}}, "backward": {"rev-vdW-DF2_zero_point_change_to_the_top_eV": -0.16, "rev-vdW-DF2_prefactor_over_the_top_at_300_°C_per_s": "7.7e+12", "log10_rate_constant_per_s": {"rev-vdW-DF2": [-3.3, -0.4, 1.6], "r²SCAN+rVV10": [-5.5, -2.3, 0.0], "optB88-vdW": [-2.9, -0.1, 1.9], "RPBE": [-3.1, -0.3, 1.7], "range": [2.6, 2.2, 1.9], "range_without_RPBE": [2.6, 2.2, 1.9]}}}, "in_rev-vdW-DF2": {"apart": {"CH2CHCH*": "C to 2 Ir (×2); C to 1 Ir; H to 1 Ir", "O*": "O to 2 Ir", "CHCHCH*": "C to 2 Ir (×2)", "OH*": "O to 2 Ir"}, "along_the_path": {"before": {"eV_against_the_top_on_the_structures_mesh": -1.03, "parting_C5–H6_Å": 1.09, "forming_H6–O8_Å": 2.46, "bonded": "C to 2 Ir (×2); C to 1 Ir; O to 2 Ir"}, "top": {"eV_against_the_top_on_the_structures_mesh": 0.0, "parting_C5–H6_Å": 1.34, "forming_H6–O8_Å": 1.34, "bonded": "C to 2 Ir; C to 1 Ir; O to 2 Ir"}, "after": {"eV_against_the_top_on_the_structures_mesh": -1.65, "parting_C5–H6_Å": 3.43, "forming_H6–O8_Å": 0.98, "bonded": "C to 2 Ir (×2); O to 2 Ir"}}, "at_the_top": {"bonds_to_the_slab_Å": {"C1–Ir(s)": [2.06, 2.19], "C5–Ir(s)": [2.08], "O8–Ir(s)": [2.02, 2.02]}, "own_bonds_Å": {"C1–H2": 1.1, "C1–C3": 1.43, "C3–H4": 1.1, "C3–C5": 1.41, "C5–H6": 1.34, "C5–H7": 1.1}, "bader_charge_e": -0.85, "bader_charges_e": {"C1": -0.27, "H2": 0.06, "C3": 0.0, "H4": 0.05, "C5": -0.28, "H6": 0.36, "H7": 0.04, "O8": -0.82}, "work_function_eV": {"clean": 5.81, "with_it": 5.31}, "d_band_centre_of_the_bonded_atoms_when_clean_eV": -2.02, "largest_move_of_a_slab_atom_Å": 0.12, "wavenumbers_cm-1": "1363i 139 174 250 306 350 427 435 501 573 650 733 807 866 999 1070 1090 1181 1219 1302 1387 2970 2985 3001", "structure_Å": "C1 0.00 0.00 1.69; H2 -0.25 -0.90 2.27; C3 0.34 1.14 2.48; H4 -0.02 1.16 3.52; C5 1.23 2.15 2.05; H6 2.45 1.62 1.87; H7 1.38 2.99 2.75; O8 3.70 1.33 1.50; Ir(s) -1.49 -0.04 0.08; Ir(s) 1.18 -0.13 0.00; Ir(s) 1.19 2.68 0.05; Ir(s) 3.93 -0.11 0.11; Ir(s) 3.97 2.74 0.08"}}, "run_times": ["a search for a fragment's poses with the learned potential PET-MAD (87 atoms): 760 s on 16 vCPUs (Intel Xeon).", "a search for a step's saddles with the learned potential PET-MAD (88 atoms): 2,295 s on 16 vCPUs (AMD EPYC).", "rev-vdW-DF2 search for a saddle and its ends in our DFT code, with the learned potential PET-MAD choosing the steps, 2 runs (88 atoms): 699 to 1,910 s each on 16 vCPUs (AMD EPYC, Intel Xeon).", "rev-vdW-DF2 relaxation of a slab in our DFT code (80 atoms): 58 s on 16 vCPUs (Intel Xeon).", "rev-vdW-DF2 single point on a slab in our DFT code, with a search for lower electronic states, 3 runs (80 to 88 atoms): 29 to 641 s each on 16 vCPUs (AMD EPYC).", "r²SCAN+rVV10 single point on a slab in our DFT code, with a search for lower electronic states, 2 runs (80 to 88 atoms): 193 to 415 s each on 16 vCPUs (AMD EPYC, Intel Xeon).", "optB88-vdW single point on a slab in our DFT code, with a search for lower electronic states, 2 runs (80 to 88 atoms): 49 to 104 s each on 16 vCPUs (AMD EPYC).", "RPBE single point on a slab in our DFT code, with a search for lower electronic states, 2 runs (80 to 88 atoms): 56 to 87 s each on 16 vCPUs (AMD EPYC).", "searches for saddles and their ends with a learned potential, and not DFT (88 atoms): 13 s on one shared H100.", "rev-vdW-DF2 force constants of an adsorbate by finite differences in our DFT code, 2 runs (88 atoms): 594 to 1,529 s each on 16 vCPUs (AMD EPYC, Intel Xeon)."]}